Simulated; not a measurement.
{"formula": "La2NH3", "space_group": "C2/m", "property": "relaxed structure and formation energy", "method": {"name": "r²SCAN", "program": "dft", "known_error": "On compounds other than oxides and halides in our tests, it missed measured formation enthalpies by 0.06 eV per atom and volumes by 1.6% on average. Its competing phases and elements may have used any of our builds. Put on one zero, their energies agreed within 0.13 meV per atom in nine of ten, but about one magnetic run in fifty ended in another state."}, "notes": ["A learned potential took the relaxation's first steps, and DFT finished it. No distortion of lower symmetry was looked for, except any that an order of spins or orbitals brings, so the crystal may be unstable against one.", "The hull is built from a list of measured and predicted phases of these elements, in the same method. Most of those were relaxed by a learned potential and then loosely by DFT, which in a few left the potential's cell as it was.", "The formation energy leaves out zero-point energy, which matters with so much hydrogen.", "A label such as La1 counts that element's sites, in the structure's order.", "The formation energy is relative to double hcp La, N₂ molecules and H₂ molecules.", "The gap in r²SCAN is typically 20 to 30% too narrow, by our tests."], "values": {"formation_energy_eV_per_atom": -1.002, "energy_above_hull_meV_per_atom": 0, "cohesive_energy_eV_per_atom": 4.28, "band_gap_eV": 1.83, "gap_is_direct": false, "least_direct_gap_eV": 2.15, "density_g_per_cm3": 5.03, "volume_Å3_per_atom": 16.23, "magnetic_order": "none", "dimensions_of_bonding": 3, "is_polar": false, "nearest_neighbours_Å": {"La–N": 2.38, "La–H": 2.46}, "neighbours": {"La1": "2 N at 2.38 Å (N–La–N 80°), 6 H at 2.46 to 2.74 Å and 5 La (1 at 3.63, 2 at 3.90 and 2 at 3.92 Å) [LaN₂H₆ cube]", "La2": "2 N at 2.39 Å (N–La–N 116°), 6 H at 2.46 to 2.68 Å and 4 La (2 at 3.90 and 2 at 3.92 Å) [LaN₂H₆ cube]", "N": "4 La (2 at 2.38 and 2 at 2.39 Å)", "H1": "4 La (1 at 2.46, 1 at 2.62 and 2 at 2.68 Å)", "H2": "4 La (2 at 2.46, 1 at 2.55 and 1 at 2.74 Å)", "H3": "4 La (3 at 2.53 and 1 at 2.54 Å)"}, "lowest_mixture_of_other_formulas": [{"formula": "LaH3", "space_group": "P6_3cm", "share_of_atoms": 0.667, "formation_energy_eV_per_atom": -0.683, "structure_is_by_analogy": true}, {"formula": "LaN", "space_group": "I4mm", "share_of_atoms": 0.333, "formation_energy_eV_per_atom": -1.531, "structure_is_from": "our own calculations"}], "energy_above_that_mixture_meV_per_atom": -37}, "structure": {"cell": {"a": 13.685, "b": 4.052, "c": 7.13, "beta": 99.89}, "sites": [["La", "4i", 0.1095, 0, 0.3878], ["La", "4i", 0.3775, 0, 0.1405], ["N", "4i", 0.0665, 0, 0.6967], ["H", "4i", 0.1954, 0, 0.0868], ["H", "4i", 0.3128, 0, 0.4558], ["H", "4i", 0.4343, 0, 0.8212]], "relaxed_in": "r²SCAN", "before_relaxation": {"source": "a guess, made by putting other elements into another crystal's structure, and relaxing or resizing it with learned potentials", "space_group": "C2/m", "cell": {"a": 13.621, "b": 4.028, "c": 7.09, "beta": 99.92}, "sites": [["La", "4i", 0.1093, 0, 0.3871], ["La", "4i", 0.3777, 0, 0.1421], ["N", "4i", 0.0659, 0, 0.6955], ["H", "4i", 0.194, 0, 0.0847], ["H", "4i", 0.3133, 0, 0.4559], ["H", "4i", 0.4357, 0, 0.8226]]}}, "notes_on_the_results": {"notes": ["Through its 2 N and 6 H, each La shares edges with 12 La.", "The LaN in the mixture lies 12 meV per atom below a measured form, which is in space group Fm-3m (COD 1537959).", "Learned potentials relaxed some other structures of this formula and put them higher, and DFT didn't calculate them, so one may still be lower. The nearest are in space groups P-3m1 and Pn-3m, and are estimated to lie about 5 and 90 meV per atom higher.", "The relaxed crystal is itself among the listed phases, one built by analogy with a form of La₂NF₃.", "No moments survive from a start with parallel spins.", "The band gap is indirect, from a point near k = (0.17, 0.47, 0.03) to a point near k = (0.54, 0, −0.05). The least direct gap lies at a point near k = (0.54, 0, −0.11). Here k is in the reciprocal axes of the conventional cell."]}, "run_times": {"relaxation_and_ground_state": ["The learned potential PET-MAD, first guess at the structure, which DFT may not use (12 atoms): 14 s on 4 vCPUs (AMD EPYC).", "r²SCAN single point, 2 runs (12 atoms): 11 s (60 k-points, spin-polarised) and 26 s (225 k-points) on 4 vCPUs (Intel Xeon).", "r²SCAN relaxation (12 atoms, 60 k-points, 6 steps): 6 s on 16 vCPUs (AMD EPYC).", "r²SCAN single point with band energies (12 atoms, 60 k-points, bands at 110 k-points): 6 s on 16 vCPUs (Intel Xeon).", "r²SCAN single point with band energies, 2 runs (12 atoms, 60 k-points): 11 s (bands at 57 k-points) and 11 s (bands at 50 k-points) on 4 vCPUs.", "Together these used 8.1 vCPU-minutes."]}}